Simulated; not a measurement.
{"formula": "AuHfN", "space_group": "R-3m", "property": "relaxed structure and formation energy", "method": {"name": "r²SCAN", "program": "our DFT code", "known_error": "On compounds other than oxides and halides in our tests, it missed measured formation enthalpies by 0.06 eV per atom and volumes by 1.6% on average. Its competing phases and elements may have used any of our builds. Put on one zero, their energies agreed within 0.13 meV per atom in nine of ten, but about one magnetic run in fifty ended in another state."}, "notes": ["A learned potential took the relaxation's first steps, and DFT finished it. No distortion of lower symmetry was looked for, except any that an order of spins or orbitals brings, so the crystal may be unstable against one.", "The values with spin–orbit coupling rest on a further run, with no atom moved. All the others leave it out. In our tests on six compounds, our DFT code and VASP differed by 0.01 eV per atom on average in the coupling's effect on the formation energy.", "The hull is built from a list of measured and predicted phases of these elements, in the same method. Most of those were relaxed by a learned potential and then loosely by DFT, which in a few left the potential's cell as it was.", "In our tests the cohesive energies of 22 transition metals missed by 0.4 eV per atom on average, and a compound carries its elements' errors in proportion.", "The formation energy is relative to fcc Au, hcp Hf and N₂ molecules.", "Our list of phases has no other structure of this formula, so none was compared."], "caution": "Some of these results are doubtful; see the notes after them.", "structure": {"cell": {"a": 3.543, "c": 27.036}, "sites": [["Au", "6c", 0, 0, 0.129], ["Hf", "6c", 0, 0, 0.2846], ["N", "6c", 0, 0, 0.366]], "relaxed_in": "r²SCAN", "before_relaxation": {"source": "a calculated one from the Alexandria database", "space_group": "R-3m", "cell": {"a": 3.556, "c": 27.336}, "sites": [["Au", "6c", 0, 0, 0.1284], ["Hf", "6c", 0, 0, 0.285], ["N", "6c", 0, 0, 0.3657]]}}, "values": {"formation_energy_eV_per_atom": -1.225, "energy_above_hull_meV_per_atom": 57, "cohesive_energy_eV_per_atom": 6.08, "band_gap_eV": 0.0, "states_at_fermi_level_per_eV_per_atom": 0.011, "unenhanced_sommerfeld_coefficient_mJ_per_K2_per_mol_of_atoms": 0.03, "density_g_per_cm3": 13.2, "volume_Å3_per_atom": 16.33, "magnetic_order": "none", "formation_energy_with_spin_orbit_eV_per_atom": -1.207, "band_gap_with_spin_orbit_eV": 0.0, "states_at_fermi_level_with_spin_orbit_per_eV_per_atom": 0.016, "dimensions_of_bonding": 3, "is_polar": false, "nearest_neighbours_Å": {"Hf–N": 2.09, "Au–Au": 2.89}, "neighbours": {"Au": "9 Au (3 at 2.89 and 6 at 3.54 Å) and 3 Hf at 2.98 Å", "Hf": "4 N (3 at 2.09 and 1 at 2.20 Å), 3 Au at 2.98 Å and 9 Hf (3 at 3.34 and 6 at 3.54 Å)", "N": "4 Hf (3 at 2.09 and 1 at 2.20 Å) [NHf₄ tetrahedron, angles 102 to 116°]"}, "lowest_mixture_of_other_formulas": [{"formula": "Hf7N8", "space_group": "P-1", "share_of_atoms": 0.625, "formation_energy_eV_per_atom": -1.907, "structure_is_from": "OQMD"}, {"formula": "HfAu4", "space_group": "Pnma", "share_of_atoms": 0.208, "formation_energy_eV_per_atom": -0.433, "structure_is_by_analogy": true}, {"formula": "Au", "share_of_atoms": 0.167}], "energy_above_that_mixture_meV_per_atom": 57}, "notes_on_the_results": {"notes": ["The states at the Fermi level are averaged over about 0.1 eV. The mesh of k-points doesn't resolve so few, so they and the Sommerfeld coefficient are only rough.", "Through its 4 N, Hf shares edges with 3 Hf, and corners with 6 Hf (Hf–N–Hf 116°). That count leaves out Au.", "No moments survive from a start with parallel spins.", "Any gap is under 0.05 eV, as the valence and conduction bands touch or nearly do.", "With spin–orbit coupling it has no gap, as the valence and conduction bands overlap by at least 0.06 eV. Without it there is none, as they touch.", "Its bands, in r²SCAN, touch or overlap only slightly, and that functional can close a real gap."]}, "run_times": {"relaxation_and_ground_state": ["The learned potential PET-MAD, first guess at the structure, which DFT may not use (6 atoms): 11 s on 4 vCPUs (AMD EPYC).", "Our DFT code, r²SCAN single point, 5 runs (6 atoms): from 5 s (121 k-points, light settings) to 14 s (512 k-points) on 4 vCPUs (Intel Xeon), summing to 43 s.", "Our DFT code, r²SCAN relaxation, 2 runs (6 atoms): 13 s (432 k-points, 3 steps) and 15 s (256 k-points, 6 steps) on 4 vCPUs (Intel Xeon).", "Our DFT code, r²SCAN single point with band energies, 3 runs (6 atoms, 338 k-points): from 9 s (bands at 15 k-points) to 21 s (bands at 145 k-points) on 4 vCPUs (Intel Xeon), summing to 40 s.", "Our DFT code, r²SCAN single point with band energies (6 atoms, 338 k-points, bands at 779 k-points): 10 s on 16 vCPUs (AMD EPYC).", "Our DFT code, r²SCAN single point with density of states (6 atoms, 256 k-points, 2,048-point k-mesh for the density of states): 23 s on 4 vCPUs (Intel Xeon).", "Our DFT code, r²SCAN+SOC single point with density of states (6 atoms, 256 k-points, 2,048-point k-mesh for the density of states): 18 s on 16 vCPUs (Intel Xeon).", "Our DFT code, r²SCAN+SOC single point with band energies (6 atoms, 256 k-points, bands at 11 k-points): 17 s on 4 vCPUs (Intel Xeon).", "Together these used 18 vCPU-minutes."]}}